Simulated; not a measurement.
{"formula": "Sc2ZnAl9", "space_group": "P4/mmm", "property": "electric field gradients and quadrupole couplings", "method": {"name": "r²SCAN", "program": "dft", "known_error": "In our tests on 74 crystals, 83 quadrupole couplings of various elements lay typically 10% from the measured ones, and within 25% four times in five, though small ones can be far off."}, "notes": ["The gradients are for atoms at rest. Vzz is the tensor's principal value of largest size. A coupling is the size of eQVzz/h, for the isotope's tabulated quadrupole moment Q (Stone, IAEA, INDC(NDS)-0833, 2021). A site's number counts its element's sites in the structure's order."], "caution": "Some of these results are doubtful; see the notes after them.", "structure": {"cell": {"a": 4.044, "c": 12.294}, "sites": [["Sc", "2g", 0, 0, 0.3339], ["Zn", "1a", 0, 0, 0], ["Al", "1c", 0.5, 0.5, 0], ["Al", "2e", 0, 0.5, 0.5], ["Al", "2h", 0.5, 0.5, 0.3314], ["Al", "4i", 0, 0.5, 0.1615]], "relaxed_in": "r²SCAN", "starting_structure": "a calculated one from the Alexandria database"}, "values": {"sites": {"Sc": {"Vzz_1e21_V_per_m2": null}, "Zn": {"Vzz_1e21_V_per_m2": 1.91, "asymmetry": 0.0, "isotope": "67Zn", "quadrupole_coupling_size_MHz": 5.62, "highest_NQR_line_MHz": 1.69}, "Al1": {"Vzz_1e21_V_per_m2": -1.42, "asymmetry": 0.0, "Vzz_axis": "along c", "isotope": "27Al", "quadrupole_coupling_size_MHz": 5.05, "highest_NQR_line_MHz": 1.51}, "Al2": {"Vzz_1e21_V_per_m2": 1.69, "asymmetry": 0.04, "Vzz_axis": "at right angles to c", "isotope": "27Al", "quadrupole_coupling_size_MHz": 5.98, "highest_NQR_line_MHz": 1.79}, "Al3": {"Vzz_1e21_V_per_m2": 2.07, "asymmetry": 0.0, "Vzz_axis": "along c", "isotope": "27Al", "quadrupole_coupling_size_MHz": 7.35, "highest_NQR_line_MHz": 2.21}, "Al4": {"Vzz_1e21_V_per_m2": -0.47, "asymmetry": 0.97, "isotope": "27Al", "quadrupole_coupling_size_MHz": 1.66, "highest_NQR_line_MHz": 0.441}}}, "ground_state": {"method": "r²SCAN", "program": "dft", "energy_above_hull_meV_per_atom": 54, "magnetic_order": "none"}, "notes_on_the_results": {"notes": ["In 10²¹ V/m², Vzz comes out as −0.22 (asymmetry 0.00) at Sc. That isn't given as a value, since it changes much with the k-points.", "By Löwdin's projections, Al1's p orbital along the axis of Vzz holds 0.75 electrons, and the two across it 0.81 each on average; Al2's p orbital along the axis of Vzz holds 0.66 electrons, and the two across it 0.80 each on average; Al3's p orbital along the axis of Vzz holds 0.64 electrons, and the two across it 0.79 each on average. These counts move charge from anions to cations, so they compare only between sites with like neighbours, and to about 0.03 electron. In our tests an imbalance of under 0.2 electron followed the gradient poorly.", "At Zn, a coarser mesh of k-points may change the gradient by up to a quarter, or by 0.04 × 10²¹ V/m² where it is small.", "Where the asymmetry is near 1, Vzz's sign and axis say little."]}, "run_times": {"this_property": ["r²SCAN single point with electric field gradients (12 atoms, 968 k-points): 8 s on 16 vCPUs (AMD EPYC).", "r²SCAN single point with electric field gradients (12 atoms, 432 k-points): 14 s on 4 vCPUs (AMD EPYC).", "r²SCAN single point (12 atoms, 432 k-points): 12 s on 4 vCPUs (AMD EPYC).", "Together these used 3.9 vCPU-minutes."]}}